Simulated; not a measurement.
{"formula": "Sr4RhAg2", "space_group": "C2/m", "property": "electric field gradients and quadrupole couplings", "method": {"name": "r²SCAN", "program": "dft", "known_error": "In our tests on 74 crystals, 83 quadrupole couplings of various elements lay typically 10% from the measured ones, and within 25% four times in five, though small ones can be far off."}, "notes": ["The gradients are for atoms at rest. Vzz is the tensor's principal value of largest size. A coupling is the size of eQVzz/h, for the isotope's tabulated quadrupole moment Q (Stone, IAEA, INDC(NDS)-0833, 2021). A site's number counts its element's sites in the structure's order."], "caution": "Some of these results are doubtful; see the notes after them.", "values": {"sites": {"Sr1": {"Vzz_1e21_V_per_m2": -5.08, "asymmetry": 0.4, "Vzz_axis": "towards a neighbouring Rh", "isotope": "87Sr", "quadrupole_coupling_size_MHz": 37.4, "highest_NQR_line_MHz": 6.16}, "Sr2": {"Vzz_1e21_V_per_m2": 5.43, "asymmetry": 0.38, "Vzz_axis": "at 74° to its shortest bond (to Rh)", "isotope": "87Sr", "quadrupole_coupling_size_MHz": 40.0, "highest_NQR_line_MHz": 6.59}, "Rh": {"Vzz_1e21_V_per_m2": -3.74, "asymmetry": 0.02}, "Ag": {"Vzz_1e21_V_per_m2": 4.48, "asymmetry": 0.07}}}, "structure": {"cell": {"a": 15.913, "b": 4.636, "c": 6.579, "beta": 103.71}, "sites": [["Sr", "4i", 0.1485, 0, 0.8118], ["Sr", "4i", 0.4195, 0, 0.7364], ["Rh", "2a", 0, 0, 0], ["Ag", "4i", 0.2341, 0, 0.3654]], "relaxed_in": "r²SCAN", "starting_structure": "a calculated one from the Alexandria database"}, "ground_state": {"method": "r²SCAN", "program": "dft", "energy_above_hull_meV_per_atom": 46, "magnetic_order": "none"}, "notes_on_the_results": {"notes": ["At Rh and Ag, a coarser mesh of k-points may change the gradient by up to a quarter, or by 0.04 × 10²¹ V/m² where it is small."]}, "run_times": {"this_property": ["r²SCAN single point with electric field gradients, 2 runs (7 atoms): 17 s (800 k-points) and 33 s (1,944 k-points) on 16 vCPUs (AMD EPYC)."]}}